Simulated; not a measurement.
{"formula": "SrHfZr2N4", "space_group": "R3m", "property": "band gap", "method": {"name": "HSE06, without phonons or spin–orbit coupling", "program": "dft", "known_error": "In our tests HSE06 closed several narrow gaps, of up to 0.3 eV, and an optical one of 0.75 eV. A zero can also be false where the real crystal has a lower symmetry."}, "notes": ["The calculation keeps the crystal's symmetry, so it could miss a gap that needs orbitals or charges to order, or atoms to pair."], "structure": {"cell": {"a": 3.283, "c": 33.651}, "sites": [["Sr", "3a", 0, 0, 0], ["Hf", "3a", 0, 0, 0.2456], ["Zr", "3a", 0, 0, 0.4997], ["Zr", "3a", 0, 0, 0.7541], ["N", "3a", 0, 0, 0.1274], ["N", "3a", 0, 0, 0.386], ["N", "3a", 0, 0, 0.6122], ["N", "3a", 0, 0, 0.8734]], "relaxed_in": "r²SCAN", "starting_structure": "a calculated one, made by putting other elements into a structure from the Materials Project or the Crystallography Open Database and relaxing it with the learned potential PET-OMat"}, "values": {"band_gap_eV": 0.0}, "ground_state": {"method": "r²SCAN", "program": "dft", "energy_above_hull_meV_per_atom": 19, "band_gap_eV": 0.0, "band_gap_with_spin_orbit_eV": 0.0, "magnetic_order": "none"}, "run_times": {"this_property": ["HSE06 single point with band energies (8 atoms, 128 k-points, bands at 4 k-points): 32 s on 16 vCPUs (AMD EPYC)."]}}